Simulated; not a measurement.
{"formula": "FePd6Cu2", "space_group": "Fmmm", "property": "band gap", "method": {"name": "HSE06, without phonons or spin–orbit coupling", "program": "dft", "known_error": "In our tests HSE06 closed several narrow gaps, of up to 0.3 eV, and an optical one of 0.75 eV. A zero can also be false where the real crystal has a lower symmetry."}, "notes": ["The remaining notes are on the crystal's structure and ground state.", "r²SCAN can give a metal moments that are too large, or that the real one lacks, and can choose the wrong order."], "structure": {"cell": {"a": 3.949, "b": 10.793, "c": 11.774}, "sites": [["Fe", "4a", 0, 0, 0], ["Pd", "8h", 0, 0.3445, 0], ["Pd", "16m", 0, 0.1577, 0.1654], ["Cu", "8i", 0, 0, 0.3305]], "relaxed_in": "r²SCAN", "starting_structure": "a guess, made by putting other elements into another crystal's structure, and relaxing or resizing it with learned potentials"}, "values": {"band_gap_eV": 0.0}, "ground_state": {"method": "r²SCAN", "program": "dft", "energy_above_hull_meV_per_atom": 0, "band_gap_eV": 0.0, "magnetic_order": "ferromagnetic"}, "notes_on_the_results": {"notes": ["Neither spin has a gap at the Fermi level in HSE06."]}, "run_times": {"this_property": ["HSE06 single point with band energies (9 atoms, 192 k-points, bands at 7 k-points, spin-polarised): 3.0 min on 16 vCPUs (Intel Xeon).", "HSE06 single point (9 atoms, 192 k-points, spin-polarised): 94 s on 16 vCPUs (Intel Xeon).", "Together these used 73 vCPU-minutes."]}}